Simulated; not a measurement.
{"formula": "ScCu2Al", "space_group": "Fm-3m", "property": "surface energy and work function", "of": {"face": "(1 0 0)", "termination": "half a plane of Cu, with ScAl at 1.54 Å beneath it as cut"}, "method": {"name": "r²SCAN on a slab", "program": "dft", "known_error": "In our r²SCAN tests, work functions were 0.2 eV too low on average and up to 0.7 (37 faces of 16 crystals), and five elements' mean surface energies within 21% of measurement; compounds' are untested."}, "notes": ["The surface stress is rough: in our test on one face of a metal, it went from 0.8 to 1.9 N/m with the mesh and the thickness.", "The cut leaves half of one plane on each side, and a face that ends in a whole plane can have very different values.", "The cut breaks 21.1 Cu–Al (2.67 Å), 21.1 Cu–Cu (3.08 Å), 21.1 Sc–Cu (2.67 Å) and 10.5 Sc–Al (3.08 Å) bonds per nm², for the two new faces together.", "The slab is bare and stoichiometric. A learned potential (PET-OMat) chose its cut and starting positions, from which r²SCAN relaxed it. A reconstruction may have been missed, and no other thickness was tried."], "structure": {"cell": {"a": 6.159}, "sites": [["Sc", "4a", 0, 0, 0], ["Cu", "8c", 0.25, 0.25, 0.25], ["Al", "4b", 0.5, 0.5, 0.5]], "relaxed_in": "r²SCAN", "starting_structure": "a calculated one from the Materials Project", "slab": {"atoms": 40, "thickness_A": 15.4, "surface_cell": {"a": 4.36, "b": 8.71, "gamma": 90.0}}}, "values": {"surface_energy_J_per_m2": 1.88, "work_function_eV": 4.16, "tensile_surface_stress_averaged_over_directions_N_per_m": 1.5, "outer_atoms_move_out_from_slab_middle_A": {"Cu": -0.17}}, "ground_state": {"method": "r²SCAN", "program": "dft", "energy_above_hull_meV_per_atom": 0, "magnetic_order": "none"}, "notes_on_the_results": {"notes": ["Another cut of this face gives 1.85 J/m², as the mean of its two sides."]}, "run_times": {"this_property": ["The learned potential PET-OMat, first guess at the structure, which DFT may not use (4 atoms): 8 s on 4 vCPUs (Intel Xeon).", "The learned potential PET-OMat, screening and relaxations of candidate slabs, 3 runs (at most 112 atoms): from 30 s (1 face) to 1.7 min (8 faces) on 16 vCPUs (AMD EPYC), summing to 2.7 min.", "r²SCAN relaxation in a fixed cell, 4 runs (cell with vacuum): from 14 s (20 atoms, 81 k-points, 4 steps) to 42 s (40 atoms, 45 k-points, 5 steps) on 16 vCPUs (AMD EPYC), summing to 1.7 min.", "r²SCAN single point, 4 runs: from 18 s (20 atoms, 169 k-points, cell with vacuum) to 58 s (40 atoms, 91 k-points, cell with vacuum) on 16 vCPUs (AMD EPYC), summing to 2.3 min.", "r²SCAN single point, 4 runs: from 23 s (4 atoms, 3,211 k-points) to 47 s (4 atoms, 3,510 k-points) on 4 vCPUs (AMD EPYC), summing to 2.4 min.", "Together these used 2.0 vCPU-hours.", "These runs were for 4 cuts of its faces together."]}}